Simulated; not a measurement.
{"material": "amorphous Sc₀.₇Y₀.₃O₁.₅ on 4H-SiC", "family": "amorphous insulators on GaN and silicon carbide", "design": {"channel": "4H-SiC", "host": "Sc", "guest": "Y", "share": 0.3, "nitrogen": 0}, "what": "one periodic stack of amorphous Sc₀.₇Y₀.₃O₁.₅ and 4H-SiC(0001), with two interfaces", "formula": "Sc28Y12C120H24O72Si120", "method": "Quenched from the melt with the learned potential PET-MAD, and partly relaxed in r²SCAN with the channel's inner planes held. The barriers use this stack's line-up, HSE06 edges for the channel, and dielectric-dependent PBE0 edges for the vibrating glass. The channel is two mirrored halves, whose backs are capped with hydrogen and face each other across a gap.", "check_against_measurements": {"summary": "Barriers for holes were compared with 18 photoemission values from three groups, mostly of simple oxides on GaN. A change of insulator within one group's values was 0.63 eV off, against 1.03 eV for predicting no change, but among the metal oxides alone it was hardly better than predicting no change. Barriers for electrons failed the same check (1.6 eV off, no better than no change), and oxynitrides, the interface's own dipole and the other properties are unchecked.", "properties": {"barrier for holes": {"bar": "missed, with an error in a change of 0.63 eV, where 0.5 was allowed and predicting no change gives 1.03", "least_change_taken_as_resolved": "0.65 eV"}}, "failed": {"barrier for electrons": "an error in a change of 1.63 eV, against a bar of 0.50 and 1.60 for predicting no change"}}, "known_limit": "Against 12 measured cases on GaN and SiC, ten of this method's conduction edges were within about 0.8 eV, as often high as low. MgO's was about 3 eV too low, and that of an oxide of Al and Ti 1.5 eV too high. So a change in the barrier for electrons between insulators was no better than predicting none.", "caveats": ["By our own rule, a cell is partly crystallised if its cations' strongest Bragg peak is over half a perfect crystal's. Glassy ones have 0.15 to 0.4 of it, and some lie between.", "The hybrid's gaps of these glasses can miss those of real films by about 2 eV either way. Silica's is 9.9 eV against a measured 8.9 (Afanas'ev and Stesmans, 2000), and MgO's barriers on GaN are 2.3 eV for holes and 0.1 for electrons, against a measured 1.2 and 2.8 (Supardan and colleagues, 2019)."], "quench_ps": 13.8, "partly_crystallised": false, "strongest_bragg_peak_of_the_cations": 0.413, "barriers_ev": {"electrons": 0.585, "holes": 2.102}, "r2scan_gap_at_one_k_point_ev": 1.046, "largest_force_left_ev_angstrom": 0.044, "structure_from_learned_potential": {"lattice_angstrom": [[9.228, 5.328, 0.0], [-9.228, 5.328, 0.0], [0.0, 0.0, 45.992]], "sites_fractional": [["Si", 0.9992, 0.5017, 0.5959], ["Si", 0.167, 0.8369, 0.5954], ["Si", 0.9998, 0.0009, 0.5938], ["Si", 0.1688, 0.3386, 0.5973], ["Si", 0.3318, 0.6673, 0.5955], ["Si", 0.3358, 0.1711, 0.5965], ["Si", 0.5033, 0.5045, 0.5959], ["Si", 0.6715, 0.8377, 0.5967], ["Si", 0.5006, 0.9982, 0.5964], ["Si", 0.6659, 0.3321, 0.5964], ["Si", 0.8331, 0.6639, 0.5966], ["Si", 0.8373, 0.169, 0.5967], ["C", 0.1659, 0.6693, 0.582], ["C", 0.3351, 0.0029, 0.5823], ["C", 0.1677, 0.1697, 0.5828], ["C", 0.3346, 0.5019, 0.5819], ["C", 0.5018, 0.8332, 0.5823], ["C", 0.5011, 0.3356, 0.5822], ["C", 0.6704, 0.6702, 0.5826], ["C", 0.8348, 0.0021, 0.5815], ["C", 0.6675, 0.1656, 0.5828], ["C", 0.8323, 0.4992, 0.5818], ["C", 0.9986, 0.8324, 0.582], ["C", 0.0024, 0.3365, 0.5825], ["Si", 0.1665, 0.667, 0.5412], ["Si", 0.334, 0.0007, 0.5414], ["Si", 0.1666, 0.1673, 0.5414], ["Si", 0.3334, 0.5002, 0.5413], ["Si", 0.5004, 0.8332, 0.5414], ["Si", 0.5002, 0.3336, 0.5414], ["Si", 0.6672, 0.6672, 0.5415], ["Si", 0.8336, 0.0003, 0.5409], ["Si", 0.6667, 0.1664, 0.5417], ["Si", 0.8329, 0.4997, 0.5413], ["Si", 0.9994, 0.8331, 0.541], ["Si", 0.0005, 0.334, 0.5416], ["C", 0.1667, 0.5, 0.5275], ["C", 0.3333, 0.8333, 0.5275], ["C", 0.1667, 1.0, 0.5275], ["C", 0.3333, 0.3333, 0.5275], ["C", 0.5, 0.6667, 0.5275], ["C", 0.5, 0.1667, 0.5275], ["C", 0.6667, 0.5, 0.5275], ["C", 0.8333, 0.8333, 0.5275], ["C", 0.6667, 1.0, 0.5275], ["C", 0.8333, 0.3333, 0.5275], ["C", 0.0, 0.6667, 0.5275], ["C", 0.0, 0.1667, 0.5275], ["Si", 0.1667, 0.5, 0.4864], ["Si", 0.3333, 0.8333, 0.4864], ["Si", 0.1667, 1.0, 0.4864], ["Si", 0.3333, 0.3333, 0.4864], ["Si", 0.5, 0.6667, 0.4864], ["Si", 0.5, 0.1667, 0.4864], ["Si", 0.6667, 0.5, 0.4864], ["Si", 0.8333, 0.8333, 0.4864], ["Si", 0.6667, 1.0, 0.4864], ["Si", 0.8333, 0.3333, 0.4864], ["Si", 0.0, 0.6667, 0.4864], ["Si", 0.0, 0.1667, 0.4864], ["C", 0.1667, 0.6667, 0.4726], ["C", 0.3333, 0.0, 0.4726], ["C", 0.1667, 0.1667, 0.4726], ["C", 0.3333, 0.5, 0.4726], ["C", 0.5, 0.8333, 0.4726], ["C", 0.5, 0.3333, 0.4726], ["C", 0.6667, 0.6667, 0.4726], ["C", 0.8333, 0.0, 0.4726], ["C", 0.6667, 0.1667, 0.4726], ["C", 0.8333, 0.5, 0.4726], ["C", 0.0, 0.8333, 0.4726], ["C", 0.0, 0.3333, 0.4726], ["Si", 0.1667, 0.6667, 0.4316], ["Si", 0.3333, 0.0, 0.4316], ["Si", 0.1667, 0.1667, 0.4316], ["Si", 0.3333, 0.5, 0.4316], ["Si", 0.5, 0.8333, 0.4316], ["Si", 0.5, 0.3333, 0.4316], ["Si", 0.6667, 0.6667, 0.4316], ["Si", 0.8333, 0.0, 0.4316], ["Si", 0.6667, 0.1667, 0.4316], ["Si", 0.8333, 0.5, 0.4316], ["Si", 0.0, 0.8333, 0.4316], ["Si", 0.0, 0.3333, 0.4316], ["C", 1.0, 0.5, 0.418], ["C", 0.1667, 0.8333, 0.418], ["C", 0.0, 0.0, 0.418], ["C", 0.1667, 0.3333, 0.418], ["C", 0.3333, 0.6667, 0.418], ["C", 0.3333, 0.1667, 0.418], ["C", 0.5, 0.5, 0.418], ["C", 0.6667, 0.8333, 0.418], ["C", 0.5, 1.0, 0.418], ["C", 0.6667, 0.3333, 0.418], ["C", 0.8333, 0.6667, 0.418], ["C", 0.8333, 0.1667, 0.418], ["Si", 1.0, 0.5, 0.3769], ["Si", 0.1667, 0.8333, 0.3769], ["Si", 0.0, 0.0, 0.3769], ["Si", 0.1667, 0.3333, 0.3769], ["Si", 0.3333, 0.6667, 0.3769], ["Si", 0.3333, 0.1667, 0.3769], ["Si", 0.5, 0.5, 0.3769], ["Si", 0.6667, 0.8333, 0.3769], ["Si", 0.5, 1.0, 0.3769], ["Si", 0.6667, 0.3333, 0.3769], ["Si", 0.8333, 0.6667, 0.3769], ["Si", 0.8333, 0.1667, 0.3769], ["C", 0.1667, 0.6667, 0.3632], ["C", 0.3333, 0.0, 0.3632], ["C", 0.1667, 0.1667, 0.3632], ["C", 0.3333, 0.5, 0.3632], ["C", 0.5, 0.8333, 0.3632], ["C", 0.5, 0.3333, 0.3632], ["C", 0.6667, 0.6667, 0.3632], ["C", 0.8333, 0.0, 0.3632], ["C", 0.6667, 0.1667, 0.3632], ["C", 0.8333, 0.5, 0.3632], ["C", 0.0, 0.8333, 0.3632], ["C", 0.0, 0.3333, 0.3632], ["H", 0.1667, 0.6667, 0.3399], ["H", 0.3333, 0.0, 0.3399], ["H", 0.1667, 0.1667, 0.3399], ["H", 0.3333, 0.5, 0.3399], ["H", 0.5, 0.8333, 0.3399], ["H", 0.5, 0.3333, 0.3399], ["H", 0.6667, 0.6667, 0.3399], ["H", 0.8333, 0.0, 0.3399], ["H", 0.6667, 0.1667, 0.3399], ["H", 0.8333, 0.5, 0.3399], ["H", 0.0, 0.8333, 0.3399], ["H", 0.0, 0.3333, 0.3399], ["Si", 0.9956, 0.5016, 1.0], ["Si", 0.1712, 0.8377, 1.0], ["Si", 0.9922, 0.9949, 0.9994], ["Si", 0.1657, 0.3353, 0.9996], ["Si", 0.3326, 0.6654, 0.0003], ["Si", 0.3297, 0.1698, 0.9999], ["Si", 0.5001, 0.5041, 0.9983], ["Si", 0.6619, 0.8352, 0.9995], ["Si", 0.5032, 0.0046, 0.0003], ["Si", 0.667, 0.3367, 0.9995], ["Si", 0.8311, 0.6693, 0.9993], ["Si", 0.8346, 0.1668, 0.9988], ["C", 0.1655, 0.6676, 0.0133], ["C", 0.3352, 0.0046, 0.0135], ["C", 0.1613, 0.1657, 0.013], ["C", 0.3328, 0.4997, 0.0137], ["C", 0.4964, 0.8348, 0.0136], ["C", 0.4993, 0.3358, 0.0125], ["C", 0.6655, 0.6691, 0.0133], ["C", 0.8305, 0.0002, 0.0137], ["C", 0.6691, 0.1705, 0.0134], ["C", 0.8309, 0.5025, 0.0136], ["C", 0.001, 0.8333, 0.0129], ["C", 0.9993, 0.3356, 0.0128], ["Si", 0.1664, 0.6668, 0.0546], ["Si", 0.3337, 0.0008, 0.0547], ["Si", 0.1654, 0.1664, 0.0544], ["Si", 0.3335, 0.4998, 0.0546], ["Si", 0.4994, 0.8336, 0.0547], ["Si", 0.5, 0.334, 0.0542], ["Si", 0.6663, 0.6669, 0.0543], ["Si", 0.8329, 0.0001, 0.0545], ["Si", 0.6673, 0.1674, 0.0545], ["Si", 0.8327, 0.5004, 0.0546], ["Si", 0.0001, 0.8332, 0.0544], ["Si", 0.9999, 0.3336, 0.0543], ["C", 0.1667, 0.5, 0.0683], ["C", 0.3333, 0.8333, 0.0683], ["C", 0.1667, 1.0, 0.0683], ["C", 0.3333, 0.3333, 0.0683], ["C", 0.5, 0.6667, 0.0683], ["C", 0.5, 0.1667, 0.0683], ["C", 0.6667, 0.5, 0.0683], ["C", 0.8333, 0.8333, 0.0683], ["C", 0.6667, 1.0, 0.0683], ["C", 0.8333, 0.3333, 0.0683], ["C", 0.0, 0.6667, 0.0683], ["C", 0.0, 0.1667, 0.0683], ["Si", 0.1667, 0.5, 0.1095], ["Si", 0.3333, 0.8333, 0.1095], ["Si", 0.1667, 1.0, 0.1095], ["Si", 0.3333, 0.3333, 0.1095], ["Si", 0.5, 0.6667, 0.1095], ["Si", 0.5, 0.1667, 0.1095], ["Si", 0.6667, 0.5, 0.1095], ["Si", 0.8333, 0.8333, 0.1095], ["Si", 0.6667, 1.0, 0.1095], ["Si", 0.8333, 0.3333, 0.1095], ["Si", 0.0, 0.6667, 0.1095], ["Si", 0.0, 0.1667, 0.1095], ["C", 0.1667, 0.6667, 0.1232], ["C", 0.3333, 0.0, 0.1232], ["C", 0.1667, 0.1667, 0.1232], ["C", 0.3333, 0.5, 0.1232], ["C", 0.5, 0.8333, 0.1232], ["C", 0.5, 0.3333, 0.1232], ["C", 0.6667, 0.6667, 0.1232], ["C", 0.8333, 0.0, 0.1232], ["C", 0.6667, 0.1667, 0.1232], ["C", 0.8333, 0.5, 0.1232], ["C", 0.0, 0.8333, 0.1232], ["C", 0.0, 0.3333, 0.1232], ["Si", 0.1667, 0.6667, 0.1642], ["Si", 0.3333, 0.0, 0.1642], ["Si", 0.1667, 0.1667, 0.1642], ["Si", 0.3333, 0.5, 0.1642], ["Si", 0.5, 0.8333, 0.1642], ["Si", 0.5, 0.3333, 0.1642], ["Si", 0.6667, 0.6667, 0.1642], ["Si", 0.8333, 0.0, 0.1642], ["Si", 0.6667, 0.1667, 0.1642], ["Si", 0.8333, 0.5, 0.1642], ["Si", 0.0, 0.8333, 0.1642], ["Si", 0.0, 0.3333, 0.1642], ["C", 1.0, 0.5, 0.1778], ["C", 0.1667, 0.8333, 0.1778], ["C", 0.0, 0.0, 0.1778], ["C", 0.1667, 0.3333, 0.1778], ["C", 0.3333, 0.6667, 0.1778], ["C", 0.3333, 0.1667, 0.1778], ["C", 0.5, 0.5, 0.1778], ["C", 0.6667, 0.8333, 0.1778], ["C", 0.5, 1.0, 0.1778], ["C", 0.6667, 0.3333, 0.1778], ["C", 0.8333, 0.6667, 0.1778], ["C", 0.8333, 0.1667, 0.1778], ["Si", 1.0, 0.5, 0.219], ["Si", 0.1667, 0.8333, 0.219], ["Si", 0.0, 0.0, 0.219], ["Si", 0.1667, 0.3333, 0.219], ["Si", 0.3333, 0.6667, 0.219], ["Si", 0.3333, 0.1667, 0.219], ["Si", 0.5, 0.5, 0.219], ["Si", 0.6667, 0.8333, 0.219], ["Si", 0.5, 1.0, 0.219], ["Si", 0.6667, 0.3333, 0.219], ["Si", 0.8333, 0.6667, 0.219], ["Si", 0.8333, 0.1667, 0.219], ["C", 0.1667, 0.6667, 0.2327], ["C", 0.3333, 0.0, 0.2327], ["C", 0.1667, 0.1667, 0.2327], ["C", 0.3333, 0.5, 0.2327], ["C", 0.5, 0.8333, 0.2327], ["C", 0.5, 0.3333, 0.2327], ["C", 0.6667, 0.6667, 0.2327], ["C", 0.8333, 0.0, 0.2327], ["C", 0.6667, 0.1667, 0.2327], ["C", 0.8333, 0.5, 0.2327], ["C", 0.0, 0.8333, 0.2327], ["C", 0.0, 0.3333, 0.2327], ["H", 0.1667, 0.6667, 0.256], ["H", 0.3333, 0.0, 0.256], ["H", 0.1667, 0.1667, 0.256], ["H", 0.3333, 0.5, 0.256], ["H", 0.5, 0.8333, 0.256], ["H", 0.5, 0.3333, 0.256], ["H", 0.6667, 0.6667, 0.256], ["H", 0.8333, 0.0, 0.256], ["H", 0.6667, 0.1667, 0.256], ["H", 0.8333, 0.5, 0.256], ["H", 0.0, 0.8333, 0.256], ["H", 0.0, 0.3333, 0.256], ["O", 0.999, 0.9747, 0.7849], ["O", 0.2256, 0.0229, 0.8548], ["Sc", 0.721, 0.2804, 0.8744], ["Y", 0.7474, 0.7484, 0.7257], ["Sc", 0.1822, 0.1504, 0.7063], ["O", 0.9317, 0.9813, 0.9017], ["O", 0.891, 0.3462, 0.8], ["Y", 0.3711, 0.205, 0.8826], ["Y", 0.3482, 0.5619, 0.7328], ["O", 0.4678, 0.5635, 0.853], ["O", 0.843, 0.6573, 0.6321], ["O", 0.3157, 0.1641, 0.9642], ["Sc", 0.3556, 0.0326, 0.9415], ["Sc", 0.062, 0.5528, 0.8818], ["O", 0.0179, 0.6748, 0.6828], ["Y", 0.4013, 0.7125, 0.8737], ["O", 0.4169, 0.5633, 0.7826], ["Sc", 0.1602, 0.6611, 0.9436], ["O", 0.6671, 0.9958, 0.6842], ["Sc", 0.332, 0.4827, 0.9381], ["O", 0.4943, 0.509, 0.9629], ["O", 0.3554, 0.5626, 0.6832], ["O", 0.0142, 0.6636, 0.9133], ["O", 0.8438, 0.8551, 0.6829], ["O", 0.9883, 0.5126, 0.9642], ["Sc", 0.8445, 0.8172, 0.8101], ["O", 0.6815, 0.8547, 0.6318], ["O", 0.1239, 0.5365, 0.7227], ["O", 0.1595, 0.4905, 0.8513], ["O", 0.2023, 0.0417, 0.7391], ["O", 0.6199, 0.8357, 0.8911], ["Sc", 0.0905, 0.8646, 0.769], ["O", 0.2729, 0.0255, 0.794], ["O", 0.2429, 0.591, 0.91], ["O", 0.7298, 0.4862, 0.6972], ["O", 0.7124, 0.5639, 0.8156], ["Sc", 0.9876, 0.312, 0.8338], ["O", 0.5213, 0.1391, 0.9083], ["O", 0.0309, 0.7318, 0.8055], ["Sc", 0.1832, 0.8391, 0.7116], ["O", 0.5536, 0.5383, 0.7328], ["O", 0.3801, 0.2886, 0.6914], ["O", 0.7156, 0.7401, 0.7739], ["O", 0.212, 0.026, 0.9133], ["O", 0.8219, 0.1834, 0.7382], ["O", 0.5351, 0.1508, 0.7234], ["Sc", 0.5466, 0.3498, 0.7196], ["O", 0.1837, 0.3502, 0.6325], ["Y", 0.151, 0.5732, 0.6682], ["Y", 0.1081, 0.1408, 0.9334], ["O", 0.1836, 0.3068, 0.7371], ["O", 0.6502, 0.8369, 0.9648], ["Y", 0.2007, 0.1917, 0.7787], ["O", 0.3224, 0.6504, 0.9647], ["O", 0.3372, 0.1755, 0.6319], ["O", 0.0232, 0.1738, 0.6877], ["O", 0.8258, 0.1661, 0.8599], ["O", 0.8347, 0.1666, 0.9633], ["O", 0.3872, 0.7564, 0.8237], ["O", 0.996, 0.5052, 0.6311], ["Sc", 0.7881, 0.9543, 0.8664], ["O", 0.7277, 0.9078, 0.8223], ["O", 0.5573, 0.8074, 0.7349], ["Sc", 0.3545, 0.3978, 0.6576], ["O", 0.6692, 0.3321, 0.6314], ["O", 0.85, 0.1628, 0.6311], ["Sc", 0.3153, 0.5155, 0.8221], ["Sc", 0.331, 0.0054, 0.6542], ["Y", 0.2516, 0.8694, 0.8269], ["Sc", 0.8173, 0.5271, 0.9337], ["Sc", 0.8165, 0.4625, 0.6584], ["O", 0.5856, 0.3526, 0.8631], ["O", 0.1975, 0.8462, 0.9638], ["Sc", 0.9797, 0.8137, 0.6606], ["O", 0.4534, 0.2931, 0.7656], ["O", 0.1695, 0.3354, 0.9634], ["Sc", 0.621, 0.0184, 0.7241], ["O", 0.8216, 0.3559, 0.911], ["O", 0.6787, 0.3439, 0.9632], ["Y", 0.4972, 0.8006, 0.6617], ["O", 0.9724, 0.9765, 0.9641], ["O", 0.577, 0.043, 0.7743], ["O", 0.3226, 0.8332, 0.6821], ["O", 0.9662, 0.7433, 0.7346], ["Sc", 0.8758, 0.5261, 0.811], ["O", 0.3218, 0.6665, 0.6306], ["O", 0.5088, 0.5119, 0.6309], ["Sc", 0.5832, 0.5127, 0.7772], ["Sc", 0.7457, 0.2518, 0.7694], ["Y", 0.0527, 0.862, 0.8839], ["Sc", 0.4024, 0.0666, 0.7599], ["Sc", 0.8431, 0.0365, 0.6631], ["O", 0.825, 0.671, 0.9635], ["Sc", 0.6603, 0.5721, 0.8624], ["O", 0.4837, 0.9816, 0.6318], ["O", 0.1611, 0.8516, 0.6308], ["O", 0.89, 0.4579, 0.8522], ["Y", 0.5617, 0.8287, 0.7884], ["O", 0.1929, 0.7549, 0.8685], ["O", 0.9211, 0.3931, 0.6868], ["Sc", 0.0048, 0.3057, 0.7161], ["O", 0.1571, 0.3095, 0.8123], ["O", 0.5145, 0.0232, 0.9643], ["O", 0.1664, 0.9777, 0.6817], ["O", 0.2735, 0.8495, 0.7502], ["Sc", 0.6914, 0.1901, 0.9406], ["O", 0.7252, 0.6068, 0.9054], ["O", 0.2896, 0.3249, 0.9087], ["Sc", 0.9114, 0.5371, 0.7208], ["O", 0.7713, 0.4487, 0.7593], ["O", 0.853, 0.7923, 0.855], ["Y", 0.7653, 0.807, 0.9321]]}, "structure_after_r2scan": {"lattice_angstrom": [[9.228, 5.328, 0.0], [-9.228, 5.328, 0.0], [0.0, 0.0, 45.992]], "sites_fractional": [["Si", 0.9974, 0.4988, 0.5955], ["Si", 0.1706, 0.8384, 0.5962], ["Si", 0.0002, 0.0005, 0.5878], ["Si", 0.1692, 0.3391, 0.5975], ["Si", 0.3287, 0.665, 0.5962], ["Si", 0.3372, 0.1703, 0.5964], ["Si", 0.5032, 0.5031, 0.596], ["Si", 0.6692, 0.8329, 0.5968], ["Si", 0.5011, 0.9971, 0.5969], ["Si", 0.6646, 0.3295, 0.5965], ["Si", 0.8326, 0.6605, 0.5971], ["Si", 0.8389, 0.1672, 0.5975], ["C", 0.1645, 0.6686, 0.5825], ["C", 0.3365, 0.003, 0.5825], ["C", 0.1682, 0.1694, 0.5832], ["C", 0.3345, 0.5012, 0.5823], ["C", 0.5003, 0.8308, 0.583], ["C", 0.5008, 0.3345, 0.5822], ["C", 0.6706, 0.6681, 0.5829], ["C", 0.833, 0.9994, 0.5816], ["C", 0.6687, 0.1641, 0.5834], ["C", 0.8311, 0.4969, 0.5819], ["C", 0.9996, 0.8318, 0.5827], ["C", 0.0024, 0.3343, 0.5826], ["Si", 0.1666, 0.6671, 0.5414], ["Si", 0.3348, 0.0007, 0.5414], ["Si", 0.1676, 0.1682, 0.5407], ["Si", 0.3333, 0.5005, 0.5415], ["Si", 0.4998, 0.8323, 0.5417], ["Si", 0.5005, 0.3334, 0.5414], ["Si", 0.667, 0.6664, 0.5416], ["Si", 0.8323, 0.9997, 0.5403], ["Si", 0.6672, 0.1664, 0.542], ["Si", 0.8321, 0.4989, 0.5413], ["Si", 0.9993, 0.832, 0.5405], ["Si", 0.0005, 0.3339, 0.5416], ["C", 0.1667, 0.5, 0.5275], ["C", 0.3333, 0.8333, 0.5275], ["C", 0.1667, 1.0, 0.5275], ["C", 0.3333, 0.3333, 0.5275], ["C", 0.5, 0.6667, 0.5275], ["C", 0.5, 0.1667, 0.5275], ["C", 0.6667, 0.5, 0.5275], ["C", 0.8333, 0.8333, 0.5275], ["C", 0.6667, 1.0, 0.5275], ["C", 0.8333, 0.3333, 0.5275], ["C", 0.0, 0.6667, 0.5275], ["C", 0.0, 0.1667, 0.5275], ["Si", 0.1667, 0.5, 0.4864], ["Si", 0.3333, 0.8333, 0.4864], ["Si", 0.1667, 1.0, 0.4864], ["Si", 0.3333, 0.3333, 0.4864], ["Si", 0.5, 0.6667, 0.4864], ["Si", 0.5, 0.1667, 0.4864], ["Si", 0.6667, 0.5, 0.4864], ["Si", 0.8333, 0.8333, 0.4864], ["Si", 0.6667, 1.0, 0.4864], ["Si", 0.8333, 0.3333, 0.4864], ["Si", 0.0, 0.6667, 0.4864], ["Si", 0.0, 0.1667, 0.4864], ["C", 0.1667, 0.6667, 0.4726], ["C", 0.3333, 0.0, 0.4726], ["C", 0.1667, 0.1667, 0.4726], ["C", 0.3333, 0.5, 0.4726], ["C", 0.5, 0.8333, 0.4726], ["C", 0.5, 0.3333, 0.4726], ["C", 0.6667, 0.6667, 0.4726], ["C", 0.8333, 0.0, 0.4726], ["C", 0.6667, 0.1667, 0.4726], ["C", 0.8333, 0.5, 0.4726], ["C", 0.0, 0.8333, 0.4726], ["C", 0.0, 0.3333, 0.4726], ["Si", 0.1667, 0.6667, 0.4316], ["Si", 0.3333, 0.0, 0.4316], ["Si", 0.1667, 0.1667, 0.4316], ["Si", 0.3333, 0.5, 0.4316], ["Si", 0.5, 0.8333, 0.4316], ["Si", 0.5, 0.3333, 0.4316], ["Si", 0.6667, 0.6667, 0.4316], ["Si", 0.8333, 0.0, 0.4316], ["Si", 0.6667, 0.1667, 0.4316], ["Si", 0.8333, 0.5, 0.4316], ["Si", 0.0, 0.8333, 0.4316], ["Si", 0.0, 0.3333, 0.4316], ["C", 1.0, 0.5, 0.418], ["C", 0.1667, 0.8333, 0.418], ["C", 0.0, 0.0, 0.418], ["C", 0.1667, 0.3333, 0.418], ["C", 0.3333, 0.6667, 0.418], ["C", 0.3333, 0.1667, 0.418], ["C", 0.5, 0.5, 0.418], ["C", 0.6667, 0.8333, 0.418], ["C", 0.5, 1.0, 0.418], ["C", 0.6667, 0.3333, 0.418], ["C", 0.8333, 0.6667, 0.418], ["C", 0.8333, 0.1667, 0.418], ["Si", 1.0, 0.5, 0.3769], ["Si", 0.1667, 0.8333, 0.3769], ["Si", 0.0, 0.0, 0.3769], ["Si", 0.1667, 0.3333, 0.3769], ["Si", 0.3333, 0.6667, 0.3769], ["Si", 0.3333, 0.1667, 0.3769], ["Si", 0.5, 0.5, 0.3769], ["Si", 0.6667, 0.8333, 0.3769], ["Si", 0.5, 1.0, 0.3769], ["Si", 0.6667, 0.3333, 0.3769], ["Si", 0.8333, 0.6667, 0.3769], ["Si", 0.8333, 0.1667, 0.3769], ["C", 0.1667, 0.6667, 0.3632], ["C", 0.3333, 0.0, 0.3632], ["C", 0.1667, 0.1667, 0.3632], ["C", 0.3333, 0.5, 0.3632], ["C", 0.5, 0.8333, 0.3632], ["C", 0.5, 0.3333, 0.3632], ["C", 0.6667, 0.6667, 0.3632], ["C", 0.8333, 0.0, 0.3632], ["C", 0.6667, 0.1667, 0.3632], ["C", 0.8333, 0.5, 0.3632], ["C", 0.0, 0.8333, 0.3632], ["C", 0.0, 0.3333, 0.3632], ["H", 0.1667, 0.6667, 0.3399], ["H", 0.3333, 0.0, 0.3399], ["H", 0.1667, 0.1667, 0.3399], ["H", 0.3333, 0.5, 0.3399], ["H", 0.5, 0.8333, 0.3399], ["H", 0.5, 0.3333, 0.3399], ["H", 0.6667, 0.6667, 0.3399], ["H", 0.8333, 0.0, 0.3399], ["H", 0.6667, 0.1667, 0.3399], ["H", 0.8333, 0.5, 0.3399], ["H", 0.0, 0.8333, 0.3399], ["H", 0.0, 0.3333, 0.3399], ["Si", 0.9956, 0.4991, 0.0004], ["Si", 0.1708, 0.8347, 0.0002], ["Si", 0.9924, 0.9929, 0.9996], ["Si", 0.1651, 0.332, 0.9998], ["Si", 0.3323, 0.6626, 0.0005], ["Si", 0.3293, 0.167, 0.0002], ["Si", 0.5004, 0.5018, 0.9987], ["Si", 0.6626, 0.8333, 0.9996], ["Si", 0.5028, 0.0022, 0.0007], ["Si", 0.6669, 0.3342, 0.9998], ["Si", 0.8313, 0.6667, 0.9996], ["Si", 0.8346, 0.1647, 0.9994], ["C", 0.1656, 0.6654, 0.0135], ["C", 0.3347, 0.0022, 0.0137], ["C", 0.1614, 0.1635, 0.0132], ["C", 0.3327, 0.4973, 0.0138], ["C", 0.4966, 0.8326, 0.0135], ["C", 0.4991, 0.3334, 0.0125], ["C", 0.6659, 0.6674, 0.0133], ["C", 0.8307, 0.9982, 0.0138], ["C", 0.6689, 0.1684, 0.0136], ["C", 0.8309, 0.5003, 0.0137], ["C", 0.0011, 0.8312, 0.013], ["C", 0.9995, 0.3337, 0.013], ["Si", 0.1664, 0.6664, 0.0546], ["Si", 0.3336, 0.0004, 0.0547], ["Si", 0.1653, 0.166, 0.0544], ["Si", 0.3333, 0.4993, 0.0546], ["Si", 0.4994, 0.8331, 0.0546], ["Si", 0.5, 0.3335, 0.0542], ["Si", 0.6664, 0.6667, 0.0543], ["Si", 0.8328, 0.9997, 0.0545], ["Si", 0.6673, 0.1671, 0.0546], ["Si", 0.8326, 0.5, 0.0547], ["Si", 0.0001, 0.8328, 0.0544], ["Si", 1.0, 0.3333, 0.0544], ["C", 0.1667, 0.5, 0.0683], ["C", 0.3333, 0.8333, 0.0683], ["C", 0.1667, 1.0, 0.0683], ["C", 0.3333, 0.3333, 0.0683], ["C", 0.5, 0.6667, 0.0683], ["C", 0.5, 0.1667, 0.0683], ["C", 0.6667, 0.5, 0.0683], ["C", 0.8333, 0.8333, 0.0683], ["C", 0.6667, 1.0, 0.0683], ["C", 0.8333, 0.3333, 0.0683], ["C", 0.0, 0.6667, 0.0683], ["C", 0.0, 0.1667, 0.0683], ["Si", 0.1667, 0.5, 0.1095], ["Si", 0.3333, 0.8333, 0.1095], ["Si", 0.1667, 1.0, 0.1095], ["Si", 0.3333, 0.3333, 0.1095], ["Si", 0.5, 0.6667, 0.1095], ["Si", 0.5, 0.1667, 0.1095], ["Si", 0.6667, 0.5, 0.1095], ["Si", 0.8333, 0.8333, 0.1095], ["Si", 0.6667, 1.0, 0.1095], ["Si", 0.8333, 0.3333, 0.1095], ["Si", 0.0, 0.6667, 0.1095], ["Si", 0.0, 0.1667, 0.1095], ["C", 0.1667, 0.6667, 0.1232], ["C", 0.3333, 0.0, 0.1232], ["C", 0.1667, 0.1667, 0.1232], ["C", 0.3333, 0.5, 0.1232], ["C", 0.5, 0.8333, 0.1232], ["C", 0.5, 0.3333, 0.1232], ["C", 0.6667, 0.6667, 0.1232], ["C", 0.8333, 0.0, 0.1232], ["C", 0.6667, 0.1667, 0.1232], ["C", 0.8333, 0.5, 0.1232], ["C", 0.0, 0.8333, 0.1232], ["C", 0.0, 0.3333, 0.1232], ["Si", 0.1667, 0.6667, 0.1642], ["Si", 0.3333, 0.0, 0.1642], ["Si", 0.1667, 0.1667, 0.1642], ["Si", 0.3333, 0.5, 0.1642], ["Si", 0.5, 0.8333, 0.1642], ["Si", 0.5, 0.3333, 0.1642], ["Si", 0.6667, 0.6667, 0.1642], ["Si", 0.8333, 0.0, 0.1642], ["Si", 0.6667, 0.1667, 0.1642], ["Si", 0.8333, 0.5, 0.1642], ["Si", 0.0, 0.8333, 0.1642], ["Si", 0.0, 0.3333, 0.1642], ["C", 1.0, 0.5, 0.1778], ["C", 0.1667, 0.8333, 0.1778], ["C", 0.0, 0.0, 0.1778], ["C", 0.1667, 0.3333, 0.1778], ["C", 0.3333, 0.6667, 0.1778], ["C", 0.3333, 0.1667, 0.1778], ["C", 0.5, 0.5, 0.1778], ["C", 0.6667, 0.8333, 0.1778], ["C", 0.5, 1.0, 0.1778], ["C", 0.6667, 0.3333, 0.1778], ["C", 0.8333, 0.6667, 0.1778], ["C", 0.8333, 0.1667, 0.1778], ["Si", 1.0, 0.5, 0.219], ["Si", 0.1667, 0.8333, 0.219], ["Si", 0.0, 0.0, 0.219], ["Si", 0.1667, 0.3333, 0.219], ["Si", 0.3333, 0.6667, 0.219], ["Si", 0.3333, 0.1667, 0.219], ["Si", 0.5, 0.5, 0.219], ["Si", 0.6667, 0.8333, 0.219], ["Si", 0.5, 1.0, 0.219], ["Si", 0.6667, 0.3333, 0.219], ["Si", 0.8333, 0.6667, 0.219], ["Si", 0.8333, 0.1667, 0.219], ["C", 0.1667, 0.6667, 0.2327], ["C", 0.3333, 0.0, 0.2327], ["C", 0.1667, 0.1667, 0.2327], ["C", 0.3333, 0.5, 0.2327], ["C", 0.5, 0.8333, 0.2327], ["C", 0.5, 0.3333, 0.2327], ["C", 0.6667, 0.6667, 0.2327], ["C", 0.8333, 0.0, 0.2327], ["C", 0.6667, 0.1667, 0.2327], ["C", 0.8333, 0.5, 0.2327], ["C", 0.0, 0.8333, 0.2327], ["C", 0.0, 0.3333, 0.2327], ["H", 0.1667, 0.6667, 0.256], ["H", 0.3333, 0.0, 0.256], ["H", 0.1667, 0.1667, 0.256], ["H", 0.3333, 0.5, 0.256], ["H", 0.5, 0.8333, 0.256], ["H", 0.5, 0.3333, 0.256], ["H", 0.6667, 0.6667, 0.256], ["H", 0.8333, 0.0, 0.256], ["H", 0.6667, 0.1667, 0.256], ["H", 0.8333, 0.5, 0.256], ["H", 0.0, 0.8333, 0.256], ["H", 0.0, 0.3333, 0.256], ["O", 0.9962, 0.953, 0.7846], ["O", 0.2325, 0.0066, 0.8555], ["Sc", 0.7152, 0.2607, 0.8756], ["Y", 0.7527, 0.7185, 0.7232], ["Sc", 0.1911, 0.1385, 0.707], ["O", 0.9294, 0.9666, 0.9013], ["O", 0.8741, 0.3252, 0.7989], ["Y", 0.3713, 0.1951, 0.8826], ["Y", 0.3452, 0.54, 0.7325], ["O", 0.4591, 0.5381, 0.853], ["O", 0.8506, 0.6542, 0.6324], ["O", 0.3147, 0.1582, 0.9644], ["Sc", 0.3534, 0.0264, 0.9421], ["Sc", 0.0566, 0.5331, 0.8827], ["O", 0.0577, 0.6635, 0.6828], ["Y", 0.3949, 0.6893, 0.8734], ["O", 0.4123, 0.5449, 0.7828], ["Sc", 0.1596, 0.6542, 0.9437], ["O", 0.6764, 0.9655, 0.6855], ["Sc", 0.3313, 0.4747, 0.9388], ["O", 0.4956, 0.5057, 0.9633], ["O", 0.3519, 0.5411, 0.6826], ["O", 0.0135, 0.6528, 0.9132], ["O", 0.8657, 0.8469, 0.6823], ["O", 0.989, 0.5091, 0.9645], ["Sc", 0.8389, 0.7939, 0.8091], ["O", 0.6821, 0.8477, 0.6321], ["O", 0.1141, 0.4971, 0.7236], ["O", 0.1528, 0.4686, 0.8519], ["O", 0.2082, 0.0239, 0.7391], ["O", 0.6158, 0.811, 0.8902], ["Sc", 0.0899, 0.8437, 0.7688], ["O", 0.265, 0.0062, 0.795], ["O", 0.238, 0.575, 0.9103], ["O", 0.7457, 0.5044, 0.6959], ["O", 0.7083, 0.5461, 0.8151], ["Sc", 0.9757, 0.2929, 0.8331], ["O", 0.5244, 0.1305, 0.9081], ["O", 0.0276, 0.7092, 0.8051], ["Sc", 0.203, 0.8346, 0.7122], ["O", 0.5477, 0.5155, 0.7327], ["O", 0.3932, 0.2661, 0.691], ["O", 0.7156, 0.7196, 0.7718], ["O", 0.2112, 0.0173, 0.9133], ["O", 0.8097, 0.1398, 0.7382], ["O", 0.5548, 0.15, 0.7287], ["Sc", 0.5701, 0.345, 0.7207], ["O", 0.1852, 0.3508, 0.6332], ["Y", 0.1327, 0.4999, 0.6654], ["Y", 0.1062, 0.133, 0.9329], ["O", 0.1774, 0.2783, 0.7378], ["O", 0.6526, 0.834, 0.9647], ["Y", 0.1932, 0.169, 0.7798], ["O", 0.3205, 0.6442, 0.9649], ["O", 0.3371, 0.1797, 0.6321], ["O", 0.0346, 0.1682, 0.6865], ["O", 0.8205, 0.1461, 0.8602], ["O", 0.835, 0.164, 0.9639], ["O", 0.381, 0.7317, 0.824], ["O", 0.988, 0.4915, 0.6308], ["Sc", 0.7855, 0.9328, 0.8659], ["O", 0.7198, 0.8796, 0.822], ["O", 0.536, 0.7783, 0.7356], ["Sc", 0.3623, 0.3763, 0.657], ["O", 0.6609, 0.3245, 0.6318], ["O", 0.8584, 0.1532, 0.6317], ["Sc", 0.3068, 0.4952, 0.8223], ["Sc", 0.3479, 0.0212, 0.6565], ["Y", 0.2489, 0.8479, 0.8268], ["Sc", 0.8166, 0.5177, 0.9342], ["Sc", 0.8134, 0.45, 0.658], ["O", 0.5876, 0.3411, 0.8638], ["O", 0.1973, 0.8401, 0.964], ["Sc", 0.9989, 0.7928, 0.6622], ["O", 0.451, 0.2766, 0.7681], ["O", 0.1683, 0.3283, 0.9636], ["Sc", 0.5888, 0.9793, 0.7213], ["O", 0.8238, 0.3468, 0.9112], ["O", 0.6791, 0.3385, 0.9635], ["Y", 0.4912, 0.7916, 0.6609], ["O", 0.9738, 0.9741, 0.9643], ["O", 0.5666, 0.0214, 0.7776], ["O", 0.3891, 0.894, 0.6891], ["O", 0.9737, 0.7281, 0.7333], ["Sc", 0.8701, 0.5046, 0.8124], ["O", 0.3114, 0.6605, 0.6315], ["O", 0.5087, 0.5093, 0.6312], ["Sc", 0.5742, 0.4963, 0.7776], ["Sc", 0.7325, 0.2229, 0.7659], ["Y", 0.0553, 0.8494, 0.8839], ["Sc", 0.403, 0.0557, 0.7624], ["Sc", 0.8475, 0.0168, 0.6635], ["O", 0.8258, 0.6647, 0.9637], ["Sc", 0.6573, 0.5582, 0.8629], ["O", 0.4846, 0.9798, 0.6323], ["O", 0.171, 0.8622, 0.6314], ["O", 0.8873, 0.4368, 0.8523], ["Y", 0.5557, 0.8084, 0.7875], ["O", 0.1891, 0.735, 0.8683], ["O", 0.9054, 0.3674, 0.6869], ["Sc", 0.9941, 0.2719, 0.7181], ["O", 0.1463, 0.289, 0.8123], ["O", 0.5134, 0.0206, 0.9648], ["O", 0.1739, 0.9657, 0.6824], ["O", 0.2763, 0.8321, 0.7519], ["Sc", 0.6908, 0.1828, 0.9414], ["O", 0.7226, 0.5936, 0.9058], ["O", 0.2925, 0.3162, 0.9094], ["Sc", 0.9255, 0.5239, 0.7196], ["O", 0.7637, 0.4212, 0.7518], ["O", 0.854, 0.7745, 0.8545], ["Y", 0.7641, 0.7959, 0.9326]]}, "definitions": "The barrier for holes is the channel's valence edge less the insulator's, and that for electrons is the insulator's conduction edge less the channel's. By our own rule, the glass's valence edge passes over one filled level for every 20 anions, which in oxides usually puts it 0.2 to 0.7 eV under the highest, and with nitrogen can put it further. Its conduction edge passes over up to as many empty levels that are spread over fewer than ten atoms.", "run_times": ["r²SCAN and HSE06 on the channel's crystal (8 atoms): 8 s on 16 vCPUs (Intel Xeon).", "melt, quench and vibrations of the glass with PET-MAD, 6 runs (100 atoms): 2,417 to 2,823 s each on 4 vCPUs (AMD EPYC).", "r²SCAN relaxation of the glass in the DFT code, 6 runs (100 atoms): 148 to 355 s each on 16 vCPUs (AMD EPYC, Intel Xeon).", "levels of the glass in the DFT code, once with HSE06 and twice with dielectric-dependent PBE0, 6 runs (100 atoms): 226 to 537 s each on 16 vCPUs (AMD EPYC, Intel Xeon).", "melt and quench of the insulator on the channel with PET-MAD, 10 runs (280 atoms): 1,097 to 1,661 s each on 16 vCPUs (AMD EPYC).", "r²SCAN relaxation of the stack in the DFT code, 10 runs (376 atoms): 222 to 621 s each on 16 vCPUs (AMD EPYC, Intel Xeon)."]}